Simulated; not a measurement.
{"formula": "CuF2", "space_group": "P2_1/c", "property": "relaxed structure and formation energy", "method": {"name": "r²SCAN", "program": "dft", "known_error": "On oxides and halides in our tests, it missed measured formation enthalpies by 0.07 eV per atom and volumes by 1% on average. Its competing phases and elements may have used any of our builds. Put on one zero, their energies agreed within 0.13 meV per atom in nine of ten, but about one magnetic run in fifty ended in another state."}, "notes": ["The hull is built from a list of measured and predicted phases of these elements, in the same method. Most of those were relaxed by a learned potential and then loosely by DFT, which in a few left the potential's cell as it was.", "In our tests the cohesive energies of 22 transition metals missed by 0.4 eV per atom on average, and a compound carries its elements' errors in proportion.", "The formation energy is relative to fcc Cu and F₂ molecules.", "Its gap is called direct or indirect in the zone of the magnetic cell, which is twice as large as the crystal's primitive cell and folds its bands.", "r²SCAN can choose the wrong magnetic order, or give one to a crystal that really has none."], "caution": "Some of these results are doubtful; see the notes after them.", "structure": {"cell": {"a": 3.331, "b": 4.528, "c": 5.303, "beta": 120.59}, "sites": [["Cu", "2a", 0, 0, 0], ["F", "4e", 0.2484, 0.1995, 0.7906]], "relaxed_in": "r²SCAN", "before_relaxation": {"source": "a calculated one from the Open Quantum Materials Database", "space_group": "Pnnm", "cell": {"a": 4.339, "b": 4.692, "c": 3.182}, "sites": [["Cu", "2a", 0, 0, 0], ["F", "4g", 0.2796, 0.3154, 0]]}}, "values": {"formation_energy_eV_per_atom": -1.833, "energy_above_hull_meV_per_atom": 0, "cohesive_energy_eV_per_atom": 3.72, "band_gap_eV": 1.37, "gap_is_direct": false, "least_direct_gap_eV": 1.56, "density_g_per_cm3": 4.9, "volume_Å3_per_atom": 11.48, "magnetic_order": "antiferromagnetic", "kind_of_order_is_decided_in_this_method": true, "net_moment_μB_per_formula_unit": 0.0, "dimensions_of_bonding": 3, "is_polar": false, "nearest_neighbours_Å": {"Cu–F": 1.9}, "neighbours": {"Cu": "6 F (2 at 1.90, 2 at 1.92 and 2 at 2.34 Å) [CuF₆ octahedron, uneven bonds, angles 78 to 102°]", "F": "3 Cu (1 at 1.90, 1 at 1.92 and 1 at 2.34 Å, the nearest two 132° apart)"}, "shortest_distances_of_other_pairs_Å": {"Cu–Cu": 3.33}, "lowest_mixture_of_other_formulas": [{"formula": "Cu2F5", "space_group": "P-1", "share_of_atoms": 0.583, "formation_energy_eV_per_atom": -1.718, "structure_is_by_analogy": true}, {"formula": "Cu2F3", "space_group": "C2/c", "share_of_atoms": 0.417, "formation_energy_eV_per_atom": -1.536, "structure_is_by_analogy": true}], "energy_above_that_mixture_meV_per_atom": -191}, "measured": ["Measured at an unlisted temperature: a = 3.309 Å, b = 4.569 Å, c = 5.362 Å and β = 121.11° (Fischer et al., Journal of Physics and Chemistry of Solids 35, 1683, 1974; COD 1533167). The relaxed volume is 0.8% smaller. In the measured cell, the relaxed fractional coordinates put every atom within 0.03 Å of its measured place.", "The measured enthalpy of formation is −1.865 eV per atom, at 298.15 K, by solution calorimetry, taken here to be of the form with space group P2_1/c (Beyer, Bureau of Mines Report of Investigations 8329, 1978).", "The measured magnetic order is antiferromagnetic, at 1.9 K, by neutron diffraction, on a powder (Chatterji and Hansen, arXiv:1106.1349, 2011).", "The measured ordered moment of its Cu atoms is 0.75 μB, at 1.9 K, by neutron diffraction, on a powder (Chatterji and Hansen, arXiv:1106.1349, 2011).", "The measured Néel temperature is 72 ± 9 K, by neutron diffraction, on a powder (Chatterji and Hansen, arXiv:1106.1349, 2011).", "The measured heat capacity is 21.83 J/(K·mol of atoms), at 298.15 K, by low-temperature calorimetry (Boo and Stout, The Journal of Chemical Physics, 1979).", "The measured standard entropy is 25.81 J/(K·mol of atoms), at 298.15 K, by low-temperature calorimetry (Boo and Stout, The Journal of Chemical Physics, 1979).", "A measured enthalpy of formation is usually for about 298 K, and from the elements in their standard states. It includes zero-point motion and the heat that the compound and its elements take up from 0 K, which a calculated formation energy leaves out.", "A real order can be non-collinear, or repeat over a longer distance than any of the few arrangements that are calculated.", "An ordered moment that is measured by neutrons includes the orbital part, and in an antiferromagnet is lowered by zero-point fluctuations of the spins, while a calculated one is the spin within a sphere.", "Measured: cohesive energy 3.55 eV per atom (heats of formation).", "Measured: density 4.85 g/cm³.", "Measured: formation enthalpy -126.9 kcal/mol, or -1.834 eV/atom (298 K).", "Measured: formation enthalpy -542.7 kJ/mol (298 K).", "Measured: formation enthalpy -131.2 kcal/mol (298 K).", "Measured: volume 11.57 Å³/atom (diffraction)."], "notes_on_the_results": {"notes": ["DFT reaches this structure both by itself and after a learned potential has taken the relaxation's first steps. No distortion of lower symmetry was looked for, except any that an order of spins or orbitals brings, so the crystal may be unstable against one.", "The crystal's relaxation began in space group Pnnm with 6 atoms in the primitive cell, and didn't keep that symmetry.", "Through its 6 F, Cu shares edges with 2 Cu, and corners with 8 Cu (Cu–F–Cu 125 to 132°).", "The strongest bonds, judged by their lengths, form a three-dimensional network, which would be layers without the Cu–F bonds of 2.34 Å or more.", "Only estimates put some other structures of this formula higher, so one may still be lower. They rest partly on a stored DFT result in the DFT code's r²SCAN, and partly on a structure that a learned potential relaxed, and DFT didn't. The nearest are in space groups Pbca and P4/mmm, and are estimated to lie about 15 and 195 meV per atom higher.", "The relaxed crystal is itself among the listed phases, one from the Materials Project, and the Materials Project or the COD lists a sample in its space group.", "Without a U, the gap in r²SCAN of a compound with moments on an open d shell can be several times too narrow."]}, "run_times": {"relaxation_and_ground_state": ["The learned potential PET-MAD, first guess at the structure, which DFT may not use (6 atoms): 11 s on 4 vCPUs (AMD EPYC).", "r²SCAN single point, 16 runs: from 6 s (6 atoms, 280 k-points, light settings) to 22 s (12 atoms, 160 k-points, spin-polarised, light settings) on 4 vCPUs, summing to 3.5 min.", "r²SCAN single point, 2 runs (12 atoms, spin-polarised): 8 s (160 k-points, light settings) and 10 s (294 k-points) on 16 vCPUs (AMD EPYC).", "r²SCAN relaxation, 9 runs (spin-polarised): from 9 s (6 atoms, 1,344 k-points, 2 steps) to 27 s (12 atoms, 672 k-points, 2 steps) on 16 vCPUs (AMD EPYC), summing to 2.2 min.", "r²SCAN relaxation (6 atoms, 240 k-points, spin-polarised, 5 steps): 18 s on 4 vCPUs (AMD EPYC).", "r²SCAN single point with band energies, 2 runs (12 atoms, 672 k-points, spin-polarised): 12 s (bands at 15 k-points) and 28 s (bands at 153 k-points) on 16 vCPUs (AMD EPYC).", "Together these used 67 vCPU-minutes."]}}